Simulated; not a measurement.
{"formula": "Sc4MgRu5", "space_group": "P4/mmm", "property": "plasma frequency and Fermi velocity", "method": {"name": "r²SCAN", "program": "The DFT code and BoltzTraP2 26.3.1", "known_error": "In our tests on 28 metals, its plasma frequencies missed the measured ones by 13% in the median and were mostly too high, most of all in the magnets Fe and FeSn, at 1.7 and 2.6 times the measured."}, "notes": ["BoltzTraP2 interpolated the bands from 8127 irreducible k-points. The sums over the Fermi surface are at 300 K, without spin–orbit coupling. The plasma frequency is Drude's, unscreened. All electrons are taken to have one mean free path λ, which isn't calculated. Correlations that make electrons heavier are left out.", "These are the figures of the magnetic order that is given, and can change much with that order."], "caution": "The crystal's structure or ground state is in some doubt; see the notes after the results.", "values": {"plasma_frequency_eV": 6.21, "rms_fermi_velocity_1e5_m_per_s": 5.18, "resistivity_times_mean_free_path_1e-16_ohm_m2": 7.73, "lowest_plasma_frequency_eV": 4.33, "highest_plasma_frequency_eV": 6.96, "resistivity_times_mean_free_path_along_best_axis_1e-16_ohm_m2": 6.21, "resistivity_times_mean_free_path_along_worst_axis_1e-16_ohm_m2": 15.2}, "structure": {"cell": {"a": 3.19, "c": 15.773}, "sites": [["Sc", "2g", 0, 0, 0.1958], ["Sc", "2g", 0, 0, 0.3988], ["Mg", "1a", 0, 0, 0], ["Ru", "1d", 0.5, 0.5, 0.5], ["Ru", "2h", 0.5, 0.5, 0.0977], ["Ru", "2h", 0.5, 0.5, 0.2976]], "relaxed_in": "r²SCAN", "starting_structure": "a calculated one from the Alexandria database"}, "ground_state": {"method": "r²SCAN", "program": "dft", "energy_above_hull_meV_per_atom": 82, "magnetic_order": "antiferromagnetic", "kind_of_order_is_decided_in_this_method": false}, "notes_on_the_results": {"notes": ["The plasma frequency is 6.96 eV in the ab plane and 4.33 along c, with a root mean square of 6.21. On their own k-mesh, these sums have 0.88 states per eV and atom at the Fermi level.", "The resistivity times λ is 6.21 × 10⁻¹⁶ Ω m² in the ab plane and 15.2 along c, with a harmonic mean of 7.73.", "The remaining notes are on the crystal's structure and ground state.", "The magnetic order is undecided, since the lowest states are too close to rank with confidence. DFT often gives a metal weak moments that the real one lacks, so this one's may not be real."]}, "run_times": {"this_property": ["r²SCAN single point with band energies, 45 runs (20 atoms, 288 k-points, spin-polarised): from 40 s (bands at 108 k-points) to 3.1 min (bands at 320 k-points) on 16 vCPUs, summing to 73 min.", "BoltzTraP2, band interpolation and Boltzmann transport, 5 runs (20 atoms, 46 bands): from 7 s (42 irreducible k-points) to 94 s (3,045 irreducible k-points) on 4 vCPUs (AMD EPYC), summing to 3.0 min.", "BoltzTraP2, band interpolation and Boltzmann transport (20 atoms, 46 bands, 8,127 irreducible k-points): 7.0 min on 32 vCPUs (AMD EPYC).", "Together these used 23 vCPU-hours."]}}